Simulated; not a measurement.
{"step": "H in a bond of the channel → H on the interface's N, in a cell of charge +1", "site": "one of the stack's own N atoms", "place": "0.1 Å into the Si from interface 1, Si(001) under Si₃N₄", "stack": "Si₃N₄ on Si(001)", "series": ["a proton that crosses the interface in a stack of Si₃N₄ on Si(001)"], "model": "The clean cell has 253 atoms and is 11.5 × 11.5 Å in the plane. It repeats 19 Å of Si and 10 Å of amorphous Si₃N₄, with no vacuum. In the plane the Si has r²SCAN's lattice constant (a = 5.444 Å). The film is one small network of about 2.9 g/cm³, which stands in for the glass. 12% of its atoms are H, which its band edges and permittivity leave out. The channel's atoms with one, two and three bonds to N number 1, 6 and 2 at interface 1, and 2, 5 and 3 at interface 2. The cell has one twofold N atom and one fourfold N atom. The cell is one of 48 networks that were annealed by switching bonds under a model of springs, with 18 H atoms on chosen sorts of site. The learned potential PET-MAD relaxed the lowest, and r²SCAN chose among eight for a low energy, a clean gap, a small field in the channel and a usual density. The cell was aged until 47 anneals and pushes with PET-MAD proposed nothing that r²SCAN put 0.01 eV lower. r²SCAN then relaxed its atoms and its period. A real interface has many local structures, and this is only one.", "method": "Plane-wave PAW DFT in our DFT code, with waves that fade out about a cutoff of 510 eV and end at 561, the one k-point (¼, ¼, ¼) and 0.01 eV of Gaussian smearing. A model of springs sketched routes for this step, with its possible partners and the sides from which they meet. A learned potential followed those, and proposed 3 routes. The meta-GGA r²SCAN took a single point at each one's top, and relaxed the ends of each, with all atoms free in a fixed lattice. It ran a climbing-image nudged elastic band of five inner images on 1 of them. The screened hybrid HSE06 then relaxed that route's ends and band again. The values in the double range-separated hybrid HISS are single points on HSE06's structures. A charge's periodic images are removed by this study's own solution of Komsa and Pasquarello's model for layered dielectrics. A band edge is the bulk's in the same functional, lined up by the potential in its layer. Every functional's start, top and end were solved with a search for lower electronic states. This is one step at one site of one model, and another mechanism can be lower. The energies have no vibrations, tunnelling or temperature.", "known_errors": "Against 10 measured activation energies of H₂'s reaction with dangling bonds and of the H's loss, with zero-point terms, HSE06 was 0.35 eV off on average (16% of their size). That missed our marks, but beat predicting no change between like cases. The others' mean misses were: HISS 0.36 eV (17%), r²SCAN 0.39 eV (18%). At the Si and Ge of a channel, its barriers counted from H₂ in the gas were on average 0.33 eV too low (21%), and its energies to free an H atom 0.48 eV too high (18%). Some of the measured barriers count from H₂ dissolved in the oxide, which could move that first error by 0.1 eV (6%) either way. Those are all in Si, SiGe, SiC or SiO₂, and no other material's, passivant's or step's energy was checked. In 162 cases drawn at random, a wider search from another seed found a top over 0.1 eV lower in r²SCAN for 11, by up to 1.05 eV (65% of its barrier). In 124 cases, VASP's r²SCAN barrier on the same structures differed by 0.01 eV on average (0.9%).", "notes": ["In r²SCAN another route's end, with the products placed otherwise, lies 0.40 eV under this one's, so the barrier from there is that much higher."], "conventions": "The reaction energy is the end's less the start's. Each is this route's own local minimum, with the reactants or the products side by side, and their lowest form can lie well under it. Atoms keep their numbers in the clean stack, but for added ones and the site's own H, which follow those, and z runs across the layers. Each near atom is given in one periodic image, so a bond may cross the cell's edge. An IAO charge is an atom's charge in our DFT code's intrinsic atomic orbitals. This thin cell's gap is wider than the bulk's, so it can hold a carrier on atoms that it would leave in a thick layer.", "bonds_in_HSE06": {"broken": ["Si103–H254", "Si112–H254"], "formed": ["Si103–Si112", "N219–H254"]}, "barrier_eV": {"HSE06": 1.12, "HISS": 1.31, "r²SCAN": 1.12}, "reverse_barrier_eV": {"HSE06": 1.3, "HISS": 1.44, "r²SCAN": 1.16}, "reaction_energy_eV": {"HSE06": -0.18, "HISS": -0.13, "r²SCAN": -0.04}, "agreement_of_the_functionals": {"spread_of_the_barrier": "0.19 eV, or 17% of HSE06's barrier", "all_give_the_reaction_energy_one_sign": true}, "paths": {"HSE06": {"distance_along_it_angstrom": [0.0, 0.45, 0.88, 1.35, 1.8, 2.3, 2.81], "uncorrected_energy_eV": [0.0, 0.06, 0.21, 0.58, 1.12, 0.12, -0.18], "lengths_angstrom": {"Si103–Si112": [3.08, 3.14, 3.04, 2.77, 2.54, 2.41, 2.34], "Si103–H254": [1.57, 1.55, 1.53, 1.55, 1.76, 2.19, 2.53], "Si112–H254": [1.61, 1.6, 1.62, 1.68, 1.71, 1.96, 2.24], "N219–H254": [2.56, 2.4, 2.22, 1.94, 1.48, 1.05, 1.03]}}, "r²SCAN": {"distance_along_it_angstrom": [0.0, 0.44, 0.88, 1.36, 1.82, 2.33, 2.82], "uncorrected_energy_eV": [0.0, 0.06, 0.21, 0.61, 1.12, 0.2, -0.05], "lengths_angstrom": {"Si103–Si112": [3.09, 3.13, 3.04, 2.76, 2.52, 2.4, 2.34], "Si103–H254": [1.57, 1.54, 1.53, 1.55, 1.77, 2.22, 2.54], "Si112–H254": [1.61, 1.59, 1.62, 1.69, 1.73, 1.99, 2.25], "N219–H254": [2.55, 2.41, 2.22, 1.94, 1.48, 1.04, 1.03]}}}, "hydrogen's_vibrations_in_r²SCAN": {"moving_atoms_with_all_others_held": ["H254"], "harmonic_modes_per_cm": {"start": [598, 752, 2052], "top": ["1086i", 808, 1319], "end": [1002, 1090, 3093]}, "zero_point_energy_to_add_eV": {"barrier": {"H": -0.079, "D": -0.056}, "reverse_barrier": {"H": -0.19, "D": -0.134}, "reaction_energy": {"H": 0.111, "D": 0.078}}}, "rates": {"about": "Estimates as (kT/h) exp(−barrier/kT), with any zero-point term above, and with no entropy or tunnelling. They are for atoms that already lie as at that end, so the supply of a reactant isn't in them. A barrier under 0.15 eV has none, nor has a path with no top between its ends, or an end that is held or that lies over a dip. The isotope ratio is from the harmonic partition functions of the modes above. An error of 0.1 eV is a factor of 18 at 125 °C, and of 6 at 400 °C.", "forward at 125 °C": {"log10_per_second": {"HSE06": -0.3, "HISS": -2.7, "r²SCAN": -0.3}, "spread_in_decades": 2.4, "rate_over_that_with_D_for_every_moving_H": 2.2}, "forward at 400 °C": {"log10_per_second": {"HSE06": 5.4, "HISS": 3.9, "r²SCAN": 5.4}, "spread_in_decades": 1.5, "rate_over_that_with_D_for_every_moving_H": 1.7}, "reverse at 125 °C": {"log10_per_second": {"HSE06": -1.1, "HISS": -2.9, "r²SCAN": 0.6}, "spread_in_decades": 3.5, "rate_over_that_with_D_for_every_moving_H": 5.0}, "reverse at 400 °C": {"log10_per_second": {"HSE06": 4.8, "HISS": 3.8, "r²SCAN": 5.9}, "spread_in_decades": 2.1, "rate_over_that_with_D_for_every_moving_H": 2.6}}, "electrons_in_HSE06": {"gap of Si, eV": 1.13, "start": {"iao_charges": {"H254": -0.17, "Si103": 0.21, "Si112": 1.05, "N219": -1.03}}, "top": {"iao_charges": {"H254": 0.16, "Si103": -0.07, "Si112": 0.9, "N219": -0.97}}, "end": {"iao_charges": {"H254": 0.29, "Si103": -0.08, "Si112": 0.77, "N219": -0.86}}}, "ends_in_HSE06": {"start": [{"atom": "H254", "bonds_angstrom": {"Si103": 1.57, "Si112": 1.61}, "bond_angles_degrees": [151.2]}, {"atom": "Si103", "bonds_angstrom": {"H254": 1.57, "Si93": 2.324, "Si91": 2.334, "Si117": 2.343}, "bond_angles_degrees": [91.7, 95.8, 105.7, 114.5, 115.3, 127.8]}, {"atom": "Si112", "bonds_angstrom": {"H254": 1.61, "N225": 1.712, "N219": 1.749, "Si104": 2.357}, "bond_angles_degrees": [90.8, 99.0, 103.4, 110.1, 118.0, 126.7]}, {"atom": "N219", "bonds_angstrom": {"Si112": 1.749, "Si186": 1.824, "Si109": 1.868}, "bond_angles_degrees": [117.8, 120.1, 122.0]}], "end": [{"atom": "H254", "bonds_angstrom": {"N219": 1.033}}, {"atom": "Si103", "bonds_angstrom": {"Si91": 2.332, "Si93": 2.337, "Si112": 2.344, "Si117": 2.4}, "bond_angles_degrees": [100.9, 106.5, 107.2, 109.7, 110.6, 121.3]}, {"atom": "Si112", "bonds_angstrom": {"N225": 1.745, "N219": 1.92, "Si103": 2.344, "Si104": 2.376}, "bond_angles_degrees": [94.0, 104.8, 111.3, 111.6, 115.0, 120.2]}, {"atom": "N219", "bonds_angstrom": {"H254": 1.033, "Si186": 1.912, "Si112": 1.92, "Si109": 2.089}, "bond_angles_degrees": [89.6, 94.1, 96.1, 115.4, 121.7, 121.8]}]}, "near_atoms_in_HSE06_angstrom": {"start": {"H254": [0.64, -0.75, -1.05], "N219": [1.05, 0.61, 1.08], "Si112": [1.68, -0.75, 0.18], "Si103": [-0.82, -0.84, -1.62], "Si117": [-2.52, -0.3, -0.09], "Si109": [1.2, 2.3, 0.3], "Si186": [0.17, 0.34, 2.65], "N225": [1.49, -2.31, 0.85], "Si93": [-0.51, 1.07, -2.91], "Si100": [-0.46, 2.77, -1.32], "N133": [-1.49, -0.15, 2.79], "Si115": [-2.39, 2.16, -0.14], "Si158": [-2.23, -1.43, 1.99], "Si184": [0.61, -2.43, 2.39], "N229": [0.98, -1.04, 3.39], "N239": [-0.11, 1.9, 3.23], "H134": [-2.11, 0.61, 3.03], "Si104": [3.5, -0.73, -1.32], "H119": [-2.57, -2.76, -0.29], "N211": [0.71, 3.5, 1.52], "Si91": [-0.51, -2.85, -2.76], "Si174": [-0.84, 3.22, 2.34], "Si110": [1.73, -3.9, -0.03], "Si108": [-4.3, -0.84, -1.53], "Si90": [-2.43, 1.07, -4.22], "Si88": [-2.42, -2.83, -4.11]}, "top, those over 0.1 Å from the start": {"H254": [0.0, 0.0, 0.0], "N219": [0.92, 0.59, 1.0], "Si112": [1.49, -0.84, -0.02], "Si103": [-0.61, -0.81, -1.44]}, "end, those over 0.1 Å from the start": {"H254": [-0.18, 0.63, 0.5], "N219": [0.75, 0.58, 0.96], "Si112": [1.34, -0.89, -0.13], "Si103": [-0.58, -0.89, -1.47], "Si109": [1.21, 2.48, 0.23], "Si186": [0.08, 0.31, 2.73], "Si93": [-0.45, 1.0, -2.85], "N133": [-1.56, -0.17, 2.87], "H134": [-2.18, 0.59, 3.11], "Si104": [3.4, -0.74, -1.31]}}, "run_times": ["r²SCAN relaxation in our DFT code (253 atoms): 48 s on 16 vCPUs (AMD EPYC).", "r²SCAN single point with a search for lower states in our DFT code, 4 runs (253 to 254 atoms): 81 to 237 s each on 16 vCPUs (AMD EPYC, Intel Xeon).", "sketches of the reaction's routes from a model of springs: 6 s on 2 vCPUs (Intel Xeon).", "searches for saddles and their ends with a learned potential, and not DFT (254 atoms): 7 s on one shared H100.", "r²SCAN single point in our DFT code, 3 runs (254 atoms): 39 to 85 s each on 16 vCPUs (AMD EPYC, Intel Xeon).", "r²SCAN relaxation of a reaction's end in our DFT code, 6 runs (254 atoms): 70 to 231 s each on 16 vCPUs (AMD EPYC, Intel Xeon).", "r²SCAN elastic band in our DFT code (254 atoms): 1,110 s on 16 vCPUs (Intel Xeon).", "HSE06 relaxation in our DFT code (253 atoms): 280 s on 16 vCPUs (AMD EPYC).", "HSE06 single point with a search for lower states in our DFT code, 4 runs (253 to 254 atoms): 389 to 1,771 s each on 32 vCPUs (AMD EPYC, Intel Xeon).", "HSE06 relaxation of a reaction's end in our DFT code, 2 runs (254 atoms): 630 to 914 s each on 16 vCPUs (Intel Xeon).", "HSE06 elastic band in our DFT code (254 atoms): 2,360 s on 32 vCPUs (Intel Xeon).", "HISS single point with a search for lower states in our DFT code, 4 runs (253 to 254 atoms): 376 to 588 s each on 32 vCPUs (AMD EPYC).", "r²SCAN displacements of hydrogen in our DFT code, 3 runs (254 atoms): 123 to 346 s each on 16 vCPUs (AMD EPYC, Intel Xeon)."]}